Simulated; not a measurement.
{"formula": "VMo2Al", "space_group": "Ama2", "property": "optical response and colour of a metal", "method": {"name": "r²SCAN", "program": "dft", "known_error": "In our tests on 21 metals, its reflectance near 633 nm missed the measured one by 4 percentage points in the median, but by 19 to 28 in copper, TiN and AuAl₂, and in an earlier test by 38 in VN."}, "notes": ["The spectrum is that of independent particles, without local fields or spin–orbit coupling. The free electrons' damping isn't calculated, but taken as 0.1 eV. The transitions between bands are smeared by 0.1 eV, and their lifetimes, which would smooth peaks and dips, are left out.", "A reflectance is a flat surface's at normal incidence, and the colour is that of its mirror reflection in daylight. They and ε are means over polarisations. The film is free-standing and has that mean ε, and the sunlight is AM1.5G. The sphere is far smaller than the wavelength, and a value for a range is a mean over photon energy. The dip is the lowest clear local minimum from 390 to 750 nm, and its place is only rough.", "The lowest plasmon is taken as the first energy at which ε₁ rises through zero with an ε₂ under 2, or under 5 if that zero is sharp. The strongest peak of energy loss can lie far higher. Over 8 eV ε₁ often grazes zero, so the plasmon can be many eV wide, and another zero could have counted. Its energy hasn't been tested against measurement."], "values": {"unscreened_plasma_energy_of_free_electrons_eV": 2.45, "least_unscreened_plasma_energy_over_polarisations_eV": 2.3, "polarisation_of_plasmon_and_onset": "along a", "lowest_plasmon_eV": 21.49, "interband_onset_eV": null, "reflectance_percent": {"450 nm": 59, "550 nm": 58, "633 nm": 58, "650 nm": 58}, "permittivity_at_633_nm": {"ε1": 5.2, "ε2": 30}, "dip_in_reflectance": {"wavelength_nm": 400, "reflectance_percent": 56}, "interband_ε2": {"0.5 eV": 90, "0.75 eV": 72, "1 eV": 60, "1.25 eV": 47, "1.5 eV": 37, "2 eV": 30, "3 eV": 24, "5 eV": 11}, "colour_CIELAB": {"L*": 81, "a*": 0, "b*": -1, "C*": 1}, "sunlight_absorbed_by_an_opaque_piece_percent": 38, "daylight_through_a_10_nm_film_percent": 14, "width_of_hyperbolic_range_eV": 0.0, "absorption_of_a_small_sphere_in_water_um2_per_um3": {"400 to 700 nm": 9.0, "700 to 1350 nm": 3.4}, "mean_interband_ε2_from_800_to_2500_nm": 59}, "structure": {"cell": {"a": 4.933, "b": 6.876, "c": 6.897}, "sites": [["V", "4b", 0.25, 0.1266, 0], ["Mo", "4a", 0, 0, 0.3796], ["Mo", "4b", 0.25, 0.3757, 0.252], ["Al", "4b", 0.25, 0.2557, 0.6271]], "relaxed_in": "r²SCAN", "starting_structure": "a calculated one from the Open Quantum Materials Database"}, "ground_state": {"method": "r²SCAN", "program": "dft", "energy_above_hull_meV_per_atom": 5, "magnetic_order": "none"}, "notes_on_the_results": {"notes": ["The free electrons' plasma energy is 2.45 eV (2.6 along a, 2.3 along b and 2.4 along c). The plasmon is given for light polarised along a, where the crystal conducts best. That polarisation's ε₁ first rises through zero at 0.34 eV, but with an ε₂ of 130 that is too damped to count as a plasmon. The lowest zero that is sharp, or has little loss, is the plasmon at 21.49 eV.", "For light polarised along a, the ε₂ of the transitions between bands is already over 1 at 0.3 eV, the lowest energy that is looked at, so no onset is given. A clear window, in which it stays under 1 just above the plasmon, is looked for only where the plasmon lies under 5 eV.", "At 633 nm, depending on the polarisation, it reflects 60% along a, 57% along b and 57% along c, a contrast of 3 points.", "The absorption of a small sphere of it in water has no strong, clear peak between 0.5 and 5 eV, but rises to 45 μm² per μm³ by 5 eV. The sphere's plasmon needs ε₁ near −3.5 and a small ε₂.", "From 1.01 eV to 1.52 eV, ε₁ is negative for one polarisation and positive for another, and that is the widest of several such stretches. But to count as hyperbolic it has to be larger in size than ε₂ in both, and no such range is 0.05 eV wide. Within that stretch it comes nearest at 1.32 eV, where ε is 9.6 + 49i along a, 0.32 + 41i along b and −3.6 + 44i along c."]}, "run_times": {"this_property": ["r²SCAN single point with independent-particle optics (8 atoms, 500 k-points, 67 empty bands): 11 min on 4 vCPUs (AMD EPYC)."]}}